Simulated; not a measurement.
{"step": "N(CH3)2* → CH3NCH2* + H*", "covered_by": "Si*, 15 in the cell, or 12.8 a nm²", "face": "CoSi(100)", "about": "Part of a network of reactions for the thermal atomic layer deposition of CoSi on itself. The slab was cut from the crystal at rev-vdW-DF2's lattice (a = 4.419 Å), and is 7.5 Å thick, with its lowest 50% of atoms held and Co and Si outermost. In rev-vdW-DF2 it had the lowest surface energy, by only 1 to 3%, of 29 endings of 6 low-index faces that aren't polar, each in its smallest cell, at chemical potentials midway between those of the film's equilibria with its two neighbouring solids. In rev-vdW-DF2's tests of this slab with Cl, CO and an adatom, a finer k-mesh than the energies' moved an energy of adsorption by up to 0.008 eV (0.5%), a wider cell (where the site was the same) by 0.005 eV (0.3%), and more held layers by 0.01 eV (0.7%), where the percentages are of those energies' mean size. The clean slab has no moment in rev-vdW-DF2, but r²SCAN+rVV10 has a magnetic state that is 20 meV an atom lower, which isn't used.", "method": "Plane-wave PAW DFT in our DFT code. rev-vdW-DF2 made the structures and vibrations, from starts that learned potentials proposed, and r²SCAN+rVV10, optB88-vdW and RPBE are single points on those structures. optB88-vdW is close kin to rev-vdW-DF2, so their agreement shows little. RPBE has no dispersion, so it binds large fragments too weakly, to the slab and to each other. A star marks what is adsorbed. Energies are electronic, with no zero-point energy unless they say so. PET-MAD ran with D3 dispersion. The slab is Co48Si48, with its lowest 48 atoms held, in a cell of 1.17 nm² by 27.5 Å, with a dipole correction. Its k-mesh is 2×2 shifted for structures and 3×3 for energies, which are extrapolated from a Gaussian smearing of 0.2 eV. Each energy had a search for lower electronic states. rev-vdW-DF2's also tested for a magnet, and the other methods have spin only where it found one. In a bond or a structure the slab's atoms are marked (s) and the layer's (l), and z is from the slab's highest atom under the layer alone. Atoms count as bonded within 1.22 times the sum of their covalent radii plus 0.1 Å, and hollows of different stacking aren't told apart. Wavenumbers are with the slab held still, so by the reduced mass the stretch of a bond to one of its atoms is too low, by up to about half where that atom is much the lighter. The layer is held still too, so the stretch of a heavy atom's bond to one of its light atoms can be several times too low. The layer serves as the surface. Its atoms stay near their places in the lowest arrangement found in which all touch the slab, and none of the slab's moves by over about 1.8 Å. Each energy is taken against that layer alone. Whatever the equation names is added to the whole layer. Whether such a layer would form, or last at a process's temperature, isn't tested here. Each reactant and product is at its lowest found, in a cell of its own with the whole layer.", "the_layer_alone_in_rev-vdW-DF2": {"copies_by_their_bonds": {"Si to 1 Co and 1 Si": 6, "Si to 1 Co": 6, "Si to 1 Co and 2 Si": 3}, "contacts_of_bonding_length_between_copies": {"Si–Si": 21}}, "search": "The learned potential PET-MAD began 18 scans and 40 guesses with the bonds half made, and refined the lowest. DFT tried 2 of its lowest paths, and a lower one may exist. Moves between sites are taken to be faster than the step.", "known_errors": ["Against 15 barriers of small molecules on Ru, Rh, Ir and NiAl, derived from measurements (three are those of functionals that match molecular beams, one of them RPBE), the mean absolute error was 0.41 eV (46% of the mean size) in rev-vdW-DF2, 0.50 (55%) in r²SCAN+rVV10, 0.35 (39%) in optB88-vdW and 0.16 (18%) in RPBE. On average rev-vdW-DF2 put the 7 from the gas 0.56 eV (77%) too low, the 5 splittings on the surface 0.29 eV (31%) too low and the 3 recombinations 0.28 eV (22%) too high. In rev-vdW-DF2, 29 differences between them of over 0.2 eV (0.87 on average) were 58% off, and 86% had the right sign. So rev-vdW-DF2 missed our pass mark (0.2 eV and 25%, with differences under 50% off and 85% right in sign). RPBE met it. Trends between faces are barely tested. No measured case had a halogen, a precursor or a large ligand, or was on Mo or a silicide.", "That check is of clean faces. Among spectators only two values were checked, water's binding among O on Ru and CO's barrier to burning among O on Rh (with 0.44 of a layer, against the measured 0.5), and the mean absolute error was 0.18 eV (20% of the mean size) in rev-vdW-DF2, 0.33 (37%) in r²SCAN+rVV10, 0.18 (21%) in optB88-vdW and 0.27 (30%) in RPBE. These are too few for a pass.", "A lower arrangement may exist. A fragment that is no step's reactant has seldom had such a start.", "Of 161 random states and tops on covered faces, a search twice as long from another seed found one lower by over 0.1 eV for 29 (18%), by 1.12 eV at most, and only a higher one for 25. It found one for 1 of the 2 that had none.", "In 14 random cases with no spin in the narrower cells, VASP's r²SCAN+rVV10 gave the saddles' heights over their two ends within 0.008 eV of this program's on average (1.0% of their mean size), and 0.04 eV at worst."], "outcome": "The top is a saddle that was converged on DFT's forces, with a negative curvature along its mode. DFT relaxations from its two sides gave the structures before and after it. Those could stop at 0.05 eV/Å, so either may be a shelf and no true minimum.", "top_above_the_reactants_eV": {"covered": {"rev-vdW-DF2": 1.58, "r²SCAN+rVV10": 1.77, "optB88-vdW": 1.51, "RPBE": 1.44, "range": "0.33 eV, 21% of their mean size (0.26 eV without RPBE)"}, "clean": {"rev-vdW-DF2": 0.79, "r²SCAN+rVV10": 0.74, "optB88-vdW": 0.9, "RPBE": 0.93}}, "top_above_the_products_eV": {"covered": {"rev-vdW-DF2": 1.33, "r²SCAN+rVV10": 1.48, "optB88-vdW": 1.39, "RPBE": 1.32, "range": "0.16 eV, 12% of their mean size (0.15 eV without RPBE)"}, "clean": {"rev-vdW-DF2": 0.54, "r²SCAN+rVV10": 0.55, "optB88-vdW": 0.58, "RPBE": 0.55}}, "reaction_energy_eV": {"covered": {"rev-vdW-DF2": 0.25, "r²SCAN+rVV10": 0.3, "optB88-vdW": 0.13, "RPBE": 0.12, "range": "0.18 eV, 90% of their mean size (0.17 eV without RPBE)", "signs": "agree"}, "clean": {"rev-vdW-DF2": 0.25, "r²SCAN+rVV10": 0.19, "optB88-vdW": 0.32, "RPBE": 0.37}}, "rise_of_the_top_from_the_clean_face_eV": {"rev-vdW-DF2": 0.87, "r²SCAN+rVV10": 1.11, "optB88-vdW": 0.69, "RPBE": 0.61, "range": "0.50 eV, 61% of their mean size (0.42 eV without RPBE)", "signs": "agree"}, "rates": {"about": "By transition-state theory, at kT/h over the highest in free energy of the top and the two sides, with no tunnelling, diffusion or count of equivalent paths. Where two fragments meet, a constant is per site, and is to be multiplied by both coverages. The adsorbate's atoms vibrate harmonically on a rigid slab, with imaginary modes and those under 50 cm⁻¹ raised to that, which understates the entropy of what is loosely bound. They leave out the layer's own vibrations and the entropy of its arrangements.", "°C": [200, 300, 400], "forward": {"rev-vdW-DF2_zero_point_change_to_the_top_eV": -0.18, "rev-vdW-DF2_prefactor_over_the_top_at_300_°C_per_s": "1.1e+13", "log10_rate_constant_per_s": {"rev-vdW-DF2": [-1.9, 0.8, 2.7], "r²SCAN+rVV10": [-4.0, -0.9, 1.2], "optB88-vdW": [-1.2, 1.3, 3.2], "RPBE": [-0.4, 2.0, 3.7], "range": [3.6, 2.9, 2.5], "range_without_RPBE": [2.8, 2.2, 2.0]}}, "backward": {"rev-vdW-DF2_zero_point_change_to_the_top_eV": -0.05, "rev-vdW-DF2_prefactor_over_the_top_at_300_°C_per_s": "7.3e+12", "log10_rate_constant_per_s": {"rev-vdW-DF2": [-0.9, 1.6, 3.3], "r²SCAN+rVV10": [-2.4, 0.3, 2.2], "optB88-vdW": [-1.4, 1.1, 2.9], "RPBE": [-0.7, 1.7, 3.4], "range": [1.7, 1.4, 1.2], "range_without_RPBE": [1.5, 1.3, 1.1]}}}, "in_rev-vdW-DF2": {"apart": {"N(CH3)2*": "N to 2 Si", "CH3NCH2*": "C to 1 Si; N to 1 Si", "H*": "H to 1 Si"}, "along_the_path": {"before": {"eV_against_the_top_on_the_structures_mesh": -1.12, "parting_C6–H8_Å": 1.11, "bonded": "N to 1 Si"}, "top": {"eV_against_the_top_on_the_structures_mesh": 0.0, "parting_C6–H8_Å": 1.75, "bonded": "N to 1 Si; H to 1 Si"}, "after": {"eV_against_the_top_on_the_structures_mesh": -0.19, "parting_C6–H8_Å": 2.82, "bonded": "N to 1 Si; H to 1 Si"}}, "at_the_top": {"bonds_to_the_slab_Å": {"N5–Si(l)": [1.88], "H8–Si(l)": [1.63]}, "own_bonds_Å": {"C1–H2": 1.1, "C1–H3": 1.1, "C1–H4": 1.1, "C1–N5": 1.47, "N5–C6": 1.33, "C6–H7": 1.09, "C6–H9": 1.09}, "bader_charge_e": -0.82, "bader_charges_e": {"C1": 0.31, "H2": 0.02, "H3": 0.03, "H4": 0.03, "N5": -1.38, "C6": 0.5, "H7": 0.06, "H8": -0.44, "H9": 0.06}, "work_function_eV": {"the_layer_alone": 4.51, "with_it": 3.76}, "wavenumbers_cm-1": "639i 99 141 151 214 262 296 401 538 654 780 924 1023 1077 1090 1219 1274 1379 1392 1423 1432 1488 2916 2974 2989 3024 3088", "structure_Å": "C1 0.00 0.00 4.66; H2 -0.21 0.13 5.74; H3 1.01 0.39 4.43; H4 -0.02 -1.07 4.42; N5 -1.03 0.70 3.89; C6 -1.43 1.87 4.38; H7 -1.11 2.15 5.39; H8 -0.70 3.27 3.62; H9 -2.37 2.30 4.01; Si(l) -1.58 0.09 2.20; Si(l) -0.74 4.07 2.19"}}, "notes_on_the_results": {"doubts": ["H* moves an atom of the slab or the layer by 0.96 Å, so it doesn't simply lie on the face as that was cut.", "The top moves an atom of the slab or the layer by 0.94 Å, so it doesn't simply lie on the face as that was cut."]}, "run_times": ["a search for a fragment's layers with the learned potential PET-MAD (120 atoms): 4,148 s on 16 vCPUs (AMD EPYC).", "anneals by molecular dynamics, and relaxations with a learned potential, and not DFT (111 atoms): 168 s on one shared H100.", "relaxations with a learned potential, and not DFT (111 atoms): 1 s on one shared H100.", "rev-vdW-DF2 relaxation of a slab in our DFT code, 4 runs (111 atoms): 69 to 130 s each on 16 vCPUs (AMD EPYC).", "rev-vdW-DF2 single point on a slab in our DFT code, with a search for lower electronic states, 4 runs (111 to 120 atoms): 90 to 614 s each on 16 vCPUs (AMD EPYC, Intel Xeon).", "a search for a fragment's poses with the learned potential PET-MAD (120 atoms): 851 s on 16 vCPUs (AMD EPYC).", "a search for a step's saddles with the learned potential PET-MAD (120 atoms): 1,691 s on 16 vCPUs (Intel Xeon).", "rev-vdW-DF2 search for a saddle and its ends in our DFT code, with the learned potential PET-MAD choosing the steps (120 atoms): 1,129 s on 16 vCPUs (Intel Xeon).", "r²SCAN+rVV10 single point on a slab in our DFT code, with a search for lower electronic states, 2 runs (111 to 120 atoms): 152 to 294 s each on 16 vCPUs (AMD EPYC, Intel Xeon).", "optB88-vdW single point on a slab in our DFT code, with a search for lower electronic states, 2 runs (111 to 120 atoms): 132 to 179 s each on 16 vCPUs (Intel Xeon).", "RPBE single point on a slab in our DFT code, with a search for lower electronic states, 2 runs (111 to 120 atoms): 95 to 156 s each on 16 vCPUs (Intel Xeon).", "rev-vdW-DF2 force constants of an adsorbate by finite differences in our DFT code, 2 runs (120 atoms): 539 to 697 s each on 16 vCPUs (AMD EPYC, Intel Xeon)."]}